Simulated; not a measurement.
{"formula": "SmTbS3", "space_group": "Pnma", "property": "refractive index and optical absorption", "method": {"name": "r²SCAN by independent particles, moved to HSE06's gap, without excitons, local fields, phonons or spin–orbit coupling", "program": "our DFT code", "known_error": "We have no test with 4f electrons held in the core, and in our tests on 54 other crystals with direct gaps over 1.2 eV, it missed the refractive index measured below the gap by 3% on average."}, "notes": ["The 4f electrons of Sm and Tb are held in the core, so every transition from or to them is missing, and the real crystal can absorb light below these onsets.", "The onsets share the error of HSE06's gap. In our tests on six semiconductors with 4f electrons in the core, HSE06's gap was narrower than the measured one, mostly an edge of absorption, by 0.35 eV on average and by up to 0.6.", "The remaining notes are on the crystal's structure and ground state.", "Sm and Tb are calculated as trivalent, with their 4f electrons held in the core, so those moments and levels are left out. Their PAW files are pslibrary's, regenerated with an added f projector that was set by agreement with VASP.", "Sm's empty 4f level may really lie below the conduction band, and narrow the gap."], "caution": "Some of these results are doubtful; see the notes after them.", "values": {"refractive_index_at_long_wavelengths": 2.65, "electronic_permittivity": 7.0, "refractive_index_at_589_nm": 2.87, "refractive_index_at_589_nm_by_polarisation": {"along a": 2.85, "along b": 2.87, "along c": 2.88}, "birefringence_at_long_wavelengths": 0.034, "birefringence_at_589_nm": 0.031, "abbe_number": null, "onset_of_direct_absorption_at_1_per_μm_eV": 2.04, "onset_above_band_gap_eV": 0.54, "onset_of_direct_absorption_at_10_per_μm_eV": 3.01, "direct_absorption_at_589_nm_per_μm": 1.1, "efficiency_of_an_ideal_solar_cell_0.5_μm_thick_by_direct_absorption_percent": 13.1}, "structure": {"cell": {"a": 7.369, "b": 3.954, "c": 15.342}, "sites": [["Sm", "4c", 0.1427, 0.25, 0.2028], ["Tb", "4c", 0.2671, 0.25, 0.9567], ["S", "4c", 0.0109, 0.25, 0.3935], ["S", "4c", 0.1493, 0.25, 0.7828], ["S", "4c", 0.3752, 0.25, 0.5651]], "relaxed_in": "r²SCAN", "starting_structure": "a calculated one from the Alexandria database"}, "ground_state": {"method": "r²SCAN", "program": "our DFT code", "energy_above_hull_meV_per_atom": 0, "magnetic_order_without_4f_moments": "none"}, "notes_on_the_results": {"notes": ["Every transition is moved up by 0.45 eV, which makes the least direct gap 1.51 eV, as in HSE06. That is also its band gap, to within 0.02 eV.", "The transition across r²SCAN's least direct gap, at Γ, is forbidden or nearly so: its Kane energy 2|p|²/m is under 0.01 eV. The first transition at that point whose mean Kane energy is 1 eV or more lies 0.93 eV higher.", "Direct absorption that is under 1 per μm, but can still matter in a thick piece, begins at the least direct gap of 1.51 eV.", "Some polarisation reaches 1 per μm at 1.97 eV, and at 2.51 eV all of them do, a spread of 0.54 eV. By axis, it is first reached at 2.07 eV along a, 2.51 eV along b and 1.97 eV along c. In between, the strongest absorption falls back to 1.6 per μm, at 2.30 eV.", "Up to 9 eV, the mean ε₂, smoothed by 0.1 eV, has a peak of 11 at 6.0 eV.", "Light of 589 nm lies above the direct gap, so the index there is the real part of a complex one, which we haven't tested and which can change fast with the wavelength. The mean index rises by 0.1817 from 656 to 486 nm, for an Abbe number of 10.3, which doesn't count, since the crystal absorbs at or near those wavelengths.", "Sunlight (AM1.5G) offers 29.0 mA/cm² above the band gap of 1.50 eV, of which a film 500 nm thick on a mirror, with no reflection at its front, absorbs 12.0. With only the radiative loss of a perfect absorber with that gap, a film's efficiency would be 13.1%.", "The remaining notes are on the crystal's structure and ground state.", "At its size, the gap in r²SCAN is typically 20 to 40% too narrow, by our tests, and can be under half the real one."]}, "run_times": {"this_property": ["Our DFT code, HSE06 single point with band energies (20 atoms, 32 k-points, bands at 4 k-points): 4.8 min on 32 vCPUs (Intel Xeon).", "Our DFT code, r²SCAN single point with independent-particle optics (20 atoms, 48 k-points, 24-point k-mesh for the optics, 204 bands, k·p interpolation between the k-points): 4.3 min on 4 vCPUs (Intel Xeon).", "Our DFT code, r²SCAN single point with independent-particle optics (20 atoms, 48 k-points, 1 k-point for the optics, 69 empty bands): 49 s on 4 vCPUs (Intel Xeon).", "Together these used 2.9 vCPU-hours."]}}